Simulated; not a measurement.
{"formula": "Y2AgCuO4", "space_group": "P-6m2", "property": "Seebeck coefficient against doping and temperature", "of": {"carriers": "electrons"}, "method": {"name": "Boltzmann equation at a constant relaxation time, on r²SCAN's bands with spin–orbit coupling", "program": "The DFT code and BoltzTraP2 26.3.1", "known_error": "In our only tests with gaps over 1 eV in r²SCAN, on three oxides and TiCoSb, whose gaps reach 2.2 eV, it fell short of all 14 measured coefficients, typically by a third. Our checks add no k-points between the lines that a note describes, so a value can occasionally be off by several times what they show, above all where many bands cross near an edge, as in a supercell."}, "notes": ["Each mass is that of one parabolic band with as many electrons and the same conductivity or Seebeck coefficient.", "The values without an axis are for grains of all orientations side by side.", "While one sign of carrier conducts, the coefficient depends on how the relaxation time changes with energy, and not on its length. The second set of values has scattering in proportion to the density of states, which in doped crystals missed measurements by more, nearly always falling short, and sometimes had the wrong sign.", "The highest power factor is sought among the dopings of 10¹⁷ to 10²¹ per cm³ that give the coefficient the carriers' own sign, and leave the Fermi level within 0.5 eV of the gap.", "Doping only moves the Fermi level in the static crystal's bands, which is crude at 10²¹ per cm³. Phonon drag and polarons are left out, and whether the crystal can be so doped or so heated isn't calculated.", "The remaining notes are on the crystal's structure and ground state.", "r²SCAN binds monovalent Cu in oxides too weakly against divalent Cu and the metal, by about 0.1 eV for each Cu atom in our test against measurement. So it makes Cu₂O unstable against CuO and Cu, though the real one is stable.", "r²SCAN puts Cu's and Ag's filled d levels too high, so such a compound's gap is typically 0.8 to 1.5 eV too narrow, and can close."], "structure": {"cell": {"a": 3.518, "c": 11.87}, "sites": [["Ag", "1a", 0, 0, 0], ["Y", "2h", "1/3", "2/3", 0.2607], ["Cu", "1f", "2/3", "1/3", 0.5], ["O", "2g", 0, 0, 0.1734], ["O", "2i", "2/3", "1/3", 0.3476]], "relaxed_in": "r²SCAN", "starting_structure": "a calculated one from the Open Quantum Materials Database"}, "values": {"net_doping_per_cm3": [1e+18, 1e+19, 1e+20, 1e+21], "seebeck_coefficient_microvolt_per_K": {"300 K": [-488, -292, -119, -7], "600 K": [-577, -380, -191, -50], "900 K": [-643, -445, -252, -104]}, "seebeck_coefficient_with_scattering_by_density_of_states_microvolt_per_K": {"300 K": [-435, -240, -73, 44], "600 K": [-518, -321, -131, 29], "900 K": [-576, -378, -184, -14]}, "seebeck_coefficient_by_axis_microvolt_per_K": {"a": {"300 K": [-489, -294, -122, -25], "600 K": [-587, -390, -202, -77], "900 K": [-664, -467, -276, -137]}, "c": {"300 K": [-486, -291, -117, 23], "600 K": [-568, -370, -178, -4], "900 K": [-617, -418, -223, -41]}}, "conductivity_over_relaxation_time_1e18_per_ohm_m_s": {"300 K": [0.028, 0.28, 2.5, 10], "600 K": [0.022, 0.21, 2.0, 9.1], "900 K": [0.015, 0.15, 1.3, 7.7]}, "conductivity_over_relaxation_time_by_axis_1e18_per_ohm_m_s": {"a": {"300 K": [0.021, 0.21, 1.9, 9.8], "600 K": [0.017, 0.16, 1.5, 8.5], "900 K": [0.012, 0.12, 1.1, 7.5]}, "c": {"300 K": [0.043, 0.42, 3.8, 12], "600 K": [0.032, 0.31, 2.8, 10], "900 K": [0.02, 0.2, 1.8, 8.1]}}, "fermi_level_above_the_conduction_band_bottom_eV": {"300 K": [-0.08, -0.02, 0.07, 0.25], "600 K": [-0.23, -0.11, 0.03, 0.23], "900 K": [-0.41, -0.23, -0.05, 0.18]}, "conductivity_mass_in_electron_masses": {"300 K": [1.0, 1.0, 1.1, 2.7], "600 K": [1.3, 1.3, 1.4, 3.1], "900 K": [1.9, 1.9, 2.1, 3.7]}, "seebeck_mass_in_electron_masses": {"300 K": [0.96, 0.96, 0.96, null], "600 K": [0.96, 0.96, 0.95, 0.83], "900 K": [1.1, 1.1, 1.1, 1.2]}, "highest_power_factor_over_relaxation_time_1e10_W_per_m_K2_s": {"300 K": 3.7, "600 K": 7.2, "900 K": 10}, "doping_at_that_power_factor_per_cm3": {"300 K": 7e+19, "600 K": 1e+20, "900 K": 3e+20}, "seebeck_coefficient_at_that_power_factor_microvolt_per_K": {"300 K": -147, "600 K": -173, "900 K": -174}, "gap_of_these_bands_eV": 2.35}, "ground_state": {"method": "r²SCAN", "program": "dft", "energy_above_hull_meV_per_atom": 76, "magnetic_order": "none"}, "notes_on_the_results": {"notes": ["The bands have a gap of 2.35 eV, against a gap of 2.36 eV without spin–orbit coupling.", "Within 0.3 eV of their bottom, the conduction bands have minima at Γ (one valley).", "The sums count the calculated bands' states within 1.2 eV of the band edges, with BoltzTraP2's limit on the Fermi function's argument (fd._FD_XMAX) set to 60. For the second set, our script finds the mean squared velocity at each energy in bins of 0.005 meV, on up to eight randomly shifted k-meshes.", "BoltzTraP2 interpolated the bands from 207 k-points that symmetry leaves distinct, and misses further points near the edges by about 1 meV. The crystal's lattice planes lie up to 11.9 Å apart, so each k-point near a band edge was put on a line of 16 across the zone, at right angles to those planes. As a check, the sums were repeated with lines of half as many, and with a Fourier series that is smoother from one line to the next, each time with other random shifts. That changes the given tables of Seebeck coefficients and conductivities by 1% or less, with a coefficient's size taken as at least 86 μV/K and at most 500. A Seebeck mass is also null where the coefficient is under 10 μV/K in size."]}, "run_times": {"this_property": ["r²SCAN+SOC single point with band energies, 2 runs (8 atoms, 98 k-points): 10 s (bands at 70 k-points) and 17 s (bands at 48 k-points) on 16 vCPUs.", "r²SCAN+SOC single point with band energies (8 atoms, 98 k-points, bands at 135 k-points): 3.2 min on 4 vCPUs (Intel Xeon).", "BoltzTraP2, band interpolation and Boltzmann transport, 3 runs (8 atoms, 14 bands): from 30 s (115 irreducible k-points) to 32 s (207 irreducible k-points) on 4 vCPUs (AMD EPYC), summing to 93 s.", "BoltzTraP2, band interpolation and search for valleys (8 atoms, 14 bands, 78 irreducible k-points): 3 s on 4 vCPUs (AMD EPYC).", "Together these used 26 vCPU-minutes."]}}